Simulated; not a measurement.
{"formula": "LiReO3", "space_group": "R3c", "property": "relaxed structure and formation energy", "method": {"name": "r²SCAN", "program": "dft", "known_error": "On oxides and halides in our tests, it missed measured formation enthalpies by 0.07 eV per atom and volumes by 1% on average. Its competing phases and elements may have used any of our builds. Put on one zero, their energies agreed within 0.13 meV per atom in nine of ten, but about one magnetic run in fifty ended in another state."}, "notes": ["A learned potential took the relaxation's first steps, and DFT finished it. No distortion of lower symmetry was looked for, except any that an order of spins or orbitals brings, so the crystal may be unstable against one.", "The values with spin–orbit coupling rest on a further run, with no atom moved and the spins started along c. All the others leave it out.", "The hull is built from a list of measured and predicted phases of these elements, in the same method. Most of those were relaxed by a learned potential and then loosely by DFT, which in a few left the potential's cell as it was.", "In our tests the cohesive energies of 22 transition metals missed by 0.4 eV per atom on average, and a compound carries its elements' errors in proportion.", "The states at the Fermi level are averaged over about 0.1 eV.", "The formation energy is relative to bcc Li, hcp Re and O₂ molecules.", "Without a U, r²SCAN can turn an insulating oxide or halide with moments into a metal.", "The magnetic orders were compared without spin–orbit coupling, which is strong on Re, and can change which is lowest.", "r²SCAN can give a metal moments that are too large, or that the real one lacks, and can choose the wrong order."], "caution": "Some of these results are doubtful; see the notes after them.", "structure": {"cell": {"a": 5.067, "c": 13.508}, "sites": [["Li", "6a", 0, 0, 0], ["Re", "6a", 0, 0, 0.2151], ["O", "18b", 0.0512, 0.3379, 0.295]], "relaxed_in": "r²SCAN", "before_relaxation": {"source": "a calculated one from the Materials Project", "space_group": "R3c", "cell": {"a": 5.14, "c": 13.63}, "sites": [["Li", "6a", 0, 0, 0], ["Re", "6a", 0, 0, 0.2151], ["O", "18b", 0.0554, 0.3374, 0.2951]]}}, "values": {"formation_energy_eV_per_atom": -1.866, "energy_above_hull_meV_per_atom": 65, "cohesive_energy_eV_per_atom": 5.39, "band_gap_eV": 0.0, "states_at_fermi_level_per_eV_per_atom": 0.42, "unenhanced_sommerfeld_coefficient_mJ_per_K2_per_mol_of_atoms": 0.99, "density_g_per_cm3": 8.0, "volume_Å3_per_atom": 10.01, "magnetic_order": "antiferromagnetic", "kind_of_order_is_decided_in_this_method": true, "net_moment_μB_per_formula_unit": 0.0, "formation_energy_with_spin_orbit_eV_per_atom": -1.862, "band_gap_with_spin_orbit_eV": 0.0, "states_at_fermi_level_with_spin_orbit_per_eV_per_atom": 0.4, "dimensions_of_bonding": 3, "is_polar": true, "nearest_neighbours_Å": {"Re–O": 1.93, "Li–O": 2.0}, "neighbours": {"Li": "6 O (3 at 2.00 and 3 at 2.33 Å) [LiO₆ octahedron, uneven bonds, angles 71 to 114°]", "Re": "6 O (3 at 1.93 and 3 at 1.95 Å) [ReO₆ octahedron]", "O": "2 Re at 1.93 and 1.95 Å and 2 Li at 2.00 and 2.33 Å"}, "shortest_distances_of_other_pairs_Å": {"Li–Re": 2.91, "Li–Li": 3.69, "Re–Re": 3.69}, "lowest_mixture_of_other_formulas": [{"formula": "Li3Re3O8", "space_group": "R3m", "share_of_atoms": 0.7, "formation_energy_eV_per_atom": -1.903, "structure_is_from": "our own calculations"}, {"formula": "LiReO4", "space_group": "P-1", "share_of_atoms": 0.3, "formation_energy_eV_per_atom": -1.997, "structure_is_from": "the Materials Project"}], "energy_above_that_mixture_meV_per_atom": 65}, "notes_on_the_results": {"notes": ["Through its 6 O, Li shares a face with 1 Re, edges with 3 Re, and corners with 6 Li (Li–O–Li 116°) and 3 Re. Through its 6 O, Re shares a face with 1 Li, edges with 3 Li, and corners with 3 Li and 6 Re (Re–O–Re 144°).", "Another structure of this formula, one built by analogy with a form of LiOsO₃, in space group R-3c, lies 6 meV per atom above the crystal.", "The relaxed crystal is itself among the listed phases, one from the Materials Project, and the Materials Project or the COD lists a sample in its space group.", "In its magnetic order, a distortion strains the crystal by up to 0.4% and shifts atoms by up to 0.02 Å, which is averaged out in the structure that is given."]}, "run_times": {"relaxation_and_ground_state": ["r²SCAN single point, 7 runs (10 atoms): from 8 s (320 k-points, light settings) to 22 s (320 k-points, spin-polarised, light settings) on 4 vCPUs (AMD EPYC), summing to 94 s.", "r²SCAN single point, 8 runs (20 atoms): from 9 s (200 k-points, spin-polarised, light settings) to 68 s (512 k-points, spin-polarised) on 16 vCPUs, summing to 3.7 min.", "r²SCAN relaxation, 7 runs (spin-polarised): from 12 s (10 atoms, 432 k-points, 7 steps) to 53 s (20 atoms, 200 k-points, 7 steps) on 16 vCPUs (AMD EPYC), summing to 3.3 min.", "r²SCAN single point with band energies (20 atoms, 512 k-points, bands at 324 k-points, spin-polarised): 77 s on 16 vCPUs (AMD EPYC).", "r²SCAN single point with density of states (20 atoms, 96 k-points, 768-point k-mesh for the density of states, spin-polarised): 44 s on 16 vCPUs (AMD EPYC).", "r²SCAN+SOC single point with density of states (20 atoms, 96 k-points, 768-point k-mesh for the density of states): 4.3 min on 16 vCPUs (AMD EPYC).", "Together these used 3.7 vCPU-hours."]}}